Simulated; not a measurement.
{"formula": "CeRu4Sb12", "space_group": "Im-3", "property": "the elastic constants, and the bulk, shear and Young's moduli", "method": {"name": "small strains, starting from the crystal as relaxed in r²SCAN+D3", "program": "our DFT code", "run_in": "r²SCAN+D3", "as_run": ["Our DFT code strained the relaxed crystal, in r²SCAN+D3."], "in_general": "The cell is strained slightly along each independent direction, its atoms are relaxed, and the elastic constants are read from the stresses, in the ground state's own method and magnetic order. The moduli are Hill's means for a dense polycrystal at 0 K. They say how a perfect crystal gives at first, and nothing of when it yields or breaks. Our DFT code, VASP or ABINIT gives the forces and stresses, and our own scripts fit the constants to them. Outside our DFT code they also relax the atoms, and they correct VASP's stress for its cutoff."}, "notes": ["Our DFT code strained the relaxed crystal, in r²SCAN+D3."], "values": {"bulk_modulus_in_GPa": 108, "shear_modulus_in_GPa": 61, "Young's_modulus_in_GPa": 154}, "structure": {"cell": {"a": 9.277}, "sites": [["Ce", "2a", 0, 0, 0], ["Ru", "8c", 0.25, 0.25, 0.25], ["Sb", "24g", 0, 0.1578, 0.3411]], "relaxed_in": "r²SCAN+D3", "starting_structure": "a calculated one from the Materials Project"}, "notes_on_the_results": {"notes": ["Elastic constants in GPa (atoms relaxed under strains of about 2%): C₁₁ = 219, C₁₂ = 52.5, C₄₄ = 49.6.", "A polycrystal, by Hill's mean: bulk modulus 108 GPa, shear modulus 61.1 GPa, Young's modulus 154 GPa, Poisson's ratio 0.26."]}, "run_times": {"this_calculation": ["Our DFT code, r²SCAN+D3 relaxation in a fixed cell for the elastic constants, 2 runs (34 atoms, 7×7×7 k-mesh, spin-polarised, 5 steps): 17 to 21 min each on 32 vCPUs (AMD EPYC).", "Our DFT code, r²SCAN+D3 relaxation in a fixed cell for the elastic constants (34 atoms, 7×7×7 k-mesh, spin-polarised, 3 steps): 4.7 min on 16 vCPUs (AMD EPYC).", "Together these used 21 vCPU-hours."]}}